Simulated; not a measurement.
{"formula": "LaPd4Au2", "space_group": "I4/mmm", "property": "optical response and colour of a metal", "method": {"name": "r²SCAN", "program": "dft", "known_error": "In our tests on 21 metals, its reflectance near 633 nm missed the measured one by 4 percentage points in the median, but by 19 to 28 in copper, TiN and AuAl₂, and in an earlier test by 38 in VN."}, "notes": ["The spectrum is that of independent particles, without local fields or spin–orbit coupling. The free electrons' damping isn't calculated, but taken as 0.1 eV. The transitions between bands are smeared by 0.1 eV, and their lifetimes, which would smooth peaks and dips, are left out.", "A reflectance is a flat surface's at normal incidence, and the colour is that of its mirror reflection in daylight. They and ε are means over polarisations. The film is free-standing and has that mean ε, and the sunlight is AM1.5G. The sphere is far smaller than the wavelength, and a value for a range is a mean over photon energy.", "r²SCAN puts the filled d bands of Au too high, so any transitions from them begin too low, in a true metal by some tenths of an eV. r²SCAN misplaces the f levels of La, so the transitions from or to them are unreliable.", "The lowest plasmon is taken as the first energy at which ε₁ rises through zero with an ε₂ under 2, or under 5 if that zero is sharp. The strongest peak of energy loss can lie far higher. Over 8 eV ε₁ often grazes zero, so the plasmon can be many eV wide, and another zero could have counted. Its energy hasn't been tested against measurement."], "structure": {"cell": {"a": 6.823, "c": 5.493}, "sites": [["La", "2a", 0, 0, 0], ["Pd", "8h", 0.2994, 0.2994, 0], ["Au", "4d", 0, 0.5, 0.25]], "relaxed_in": "r²SCAN", "starting_structure": "a calculated one from the Alexandria database"}, "values": {"unscreened_plasma_energy_of_free_electrons_eV": 3.98, "least_unscreened_plasma_energy_over_polarisations_eV": 3.76, "polarisation_of_plasmon_and_onset": "along c", "lowest_plasmon_eV": 23.11, "interband_onset_eV": null, "reflectance_percent": {"450 nm": 49, "550 nm": 52, "633 nm": 55, "650 nm": 55}, "permittivity_at_633_nm": {"ε1": -2.0, "ε2": 19}, "interband_ε2": {"0.5 eV": 53, "0.75 eV": 42, "1 eV": 37, "1.25 eV": 32, "1.5 eV": 25, "2 eV": 18, "3 eV": 15, "5 eV": 6.6}, "plasmonic_quality_−ε1/ε2_at_633_nm": 0.1, "colour_CIELAB": {"L*": 77, "a*": 1, "b*": 3, "C*": 3}, "sunlight_absorbed_by_an_opaque_piece_percent": 42, "daylight_through_a_10_nm_film_percent": 27, "width_of_hyperbolic_range_eV": 0.0, "absorption_of_a_small_sphere_in_water_um2_per_um3": {"400 to 700 nm": 16, "700 to 1350 nm": 5.4}, "mean_interband_ε2_from_800_to_2500_nm": 37}, "ground_state": {"method": "r²SCAN", "program": "dft", "energy_above_hull_meV_per_atom": 20, "magnetic_order": "none"}, "notes_on_the_results": {"notes": ["The free electrons' plasma energy is 3.98 eV (3.8 across c and 4.4 along c). The plasmon is given for light polarised along c, where the crystal conducts best. That polarisation's ε₁ first rises through zero at 0.74 eV, but with an ε₂ of 36 that is too damped to count as a plasmon. The lowest zero that is sharp, or has little loss, is the plasmon at 23.11 eV.", "For light polarised along c, the ε₂ of the transitions between bands is already over 1 at 0.3 eV, the lowest energy that is looked at, so no onset is given. A clear window, in which it stays under 1 just above the plasmon, is looked for only where the plasmon lies under 5 eV.", "At 633 nm, by axis, ε is 0.32 + 18i across c and −6.6 + 22i along c. Depending on the polarisation, it reflects 51% across c and 62% along c, a contrast of 10 points by the unrounded values.", "The absorption of a small sphere of it in water has no strong, clear peak between 0.5 and 5 eV, but rises to 79 μm² per μm³ by 5 eV. The sphere's plasmon needs ε₁ near −3.5 and a small ε₂.", "From 1.81 eV to 2.56 eV, ε₁ is negative for one polarisation and positive for another, and that is the widest of several such stretches. But to count as hyperbolic it has to be larger in size than ε₂ in both, and no such range is 0.05 eV wide. Within that stretch it comes nearest at 2.32 eV, where ε is 2.2 + 16i across c and −5.1 + 14i along c."]}, "run_times": {"this_property": ["r²SCAN single point with independent-particle optics (7 atoms, 8×8×8 k-mesh, 70 empty bands): 20 min on 4 vCPUs (AMD EPYC)."]}}